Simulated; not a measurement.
{"material": "amorphous La₀.₇B₀.₃O₁.₅ on GaAs", "family": "amorphous insulators on silicon, germanium and other cubic channels", "design": {"channel": "GaAs", "host": "La", "guest": "B", "share": 0.3, "nitrogen": 0}, "what": "one cell of amorphous La₀.₇B₀.₃O₁.₅", "formula": "La28B12O60", "method": "Quenched from the melt with the learned potential PET-MAD, which also gave the vibrations, and relaxed with its cell in r²SCAN (our DFT code). The gap with vibrations is from one snapshot, so its difference from the gap at rest is noisy. A gap is at Γ. It passes over one filled level for every 20 anions, and up to as many empty ones that are spread over fewer than ten atoms. The optical permittivity is from r²SCAN in VASP.", "check_against_measurements": {"summary": "This method failed its check, against internal photoemission from one group on 12 channels and photoemission from seven groups on silicon. Between channels, a change in the insulator's conduction edge over the channel's valence edge was 0.68 eV off (root mean square), where 0.5 was allowed and predicting no change gives 0.70. A change of insulator was 0.69 eV off for electrons, against 0.64, and 0.87 for holes, against 0.92. Without silica, both were about twice as far off as predicting no change. Against internal photoemission, the conduction edges of insulators other than silica lay 0.5 eV too low on silicon, on average, and 0.5 eV too high on germanium. Barriers for holes were 0.7 eV too high on average, and Al₂O₃'s and HfO₂'s on silicon 0.9 to 2.3 eV too high. Nine of the alloy channels weren't compared, SiGe among them. The channel's gap, which the barrier for electrons subtracts, is unchecked, as are the density, the permittivity and the bonds.", "properties": {}}, "caveats": ["By our own rule, a cell is partly crystallised if its cations' strongest Bragg peak is over half a perfect crystal's. Glassy ones have 0.15 to 0.4 of it, and some lie between.", "The hybrid's gaps of these glasses can miss those of real films by about 2 eV either way. Silica's is 9.9 eV against a measured 8.9 (Afanas'ev and Stesmans, 2000)."], "quench_ps": 13.8, "partly_crystallised": false, "density_g_cm3": 5.329, "optical_permittivity_zz": 3.634, "gap_ev": {"r2scan": 4.249, "hse06": 5.332, "dielectric_dependent_pbe0": 6.297, "dielectric_dependent_pbe0_with_vibrations": 6.063}, "cations": {"B": {"anions_around": 3.0, "median_bond_angstrom": 1.38}, "La": {"anions_around": 7.0, "median_bond_angstrom": 2.521}}, "largest_force_left_ev_angstrom": 0.057, "structure_from_learned_potential": {"lattice_angstrom": [[11.564, 0.0, 0.0], [0.0, 11.564, 0.0], [0.0, 0.0, 11.564]], "sites_fractional": [["La", 0.6172, 0.3348, 0.418], ["La", 0.0241, 0.1558, 0.0847], ["O", 0.6489, 0.5616, 0.6439], ["B", 0.0857, 0.3987, 0.9877], ["B", 0.7133, 0.1567, 0.985], ["O", 0.1563, 0.601, 0.2546], ["La", 0.2318, 0.6328, 0.8433], ["B", 0.9211, 0.921, 0.1273], ["O", 0.6573, 0.353, 0.7667], ["O", 0.3952, 0.6605, 0.7307], ["La", 0.3073, 0.423, 0.089], ["O", 0.5646, 0.7955, 0.9263], ["La", 0.4144, 0.118, 0.0282], ["B", 0.4257, 0.2322, 0.2674], ["O", 0.4336, 0.5547, 0.2098], ["O", 0.4361, 0.9478, 0.1416], ["O", 0.9013, 0.6195, 0.2105], ["La", 0.7044, 0.9188, 0.5776], ["O", 0.0408, 0.9047, 0.1169], ["O", 0.3727, 0.9139, 0.5822], ["La", 0.6132, 0.9942, 0.2516], ["La", 0.5961, 0.1755, 0.7182], ["La", 0.7233, 0.9096, 0.9232], ["O", 0.7632, 0.4177, 0.544], ["O", 0.5192, 0.9838, 0.4511], ["O", 0.0239, 0.1748, 0.5293], ["O", 0.101, 0.0274, 0.3482], ["O", 0.9904, 0.0645, 0.9186], ["La", 0.4409, 0.8681, 0.7841], ["O", 0.6722, 0.4884, 0.9634], ["La", 0.3905, 0.7098, 0.5365], ["O", 0.2458, 0.5637, 0.558], ["B", 0.5046, 0.5534, 0.3054], ["O", 0.6007, 0.9771, 0.7554], ["B", 0.7508, 0.4901, 0.6364], ["La", 0.2651, 0.4772, 0.3801], ["La", 0.1756, 0.2115, 0.3935], ["La", 0.4492, 0.7431, 0.0801], ["O", 0.7534, 0.9047, 0.3735], ["La", 0.5216, 0.4931, 0.8252], ["O", 0.3033, 0.8038, 0.9181], ["O", 0.4611, 0.3209, 0.0166], ["La", 0.6234, 0.3933, 0.1217], ["La", 0.2095, 0.2149, 0.7719], ["B", 0.217, 0.7041, 0.2588], ["La", 0.7506, 0.7104, 0.3023], ["O", 0.954, 0.9146, 0.5612], ["O", 0.4602, 0.5651, 0.4148], ["O", 0.6374, 0.0759, 0.0308], ["O", 0.7688, 0.7019, 0.548], ["O", 0.0522, 0.7479, 0.8742], ["O", 0.6201, 0.527, 0.296], ["O", 0.9398, 0.2322, 0.2771], ["O", 0.8793, 0.0208, 0.1733], ["O", 0.2567, 0.7552, 0.3583], ["O", 0.3363, 0.1678, 0.2264], ["O", 0.487, 0.2802, 0.5615], ["La", 0.1509, 0.9408, 0.9083], ["B", 0.8237, 0.2569, 0.2935], ["O", 0.1691, 0.3494, 0.2229], ["O", 0.1665, 0.3168, 0.9542], ["La", 0.9059, 0.0475, 0.3971], ["O", 0.581, 0.7528, 0.6094], ["O", 0.1198, 0.5129, 0.9968], ["O", 0.0695, 0.5578, 0.6631], ["O", 0.3419, 0.0715, 0.8453], ["La", 0.025, 0.702, 0.079], ["La", 0.2502, 0.9571, 0.2292], ["O", 0.7846, 0.3665, 0.2708], ["O", 0.9879, 0.2795, 0.7604], ["O", 0.2341, 0.7575, 0.1529], ["O", 0.7533, 0.1142, 0.6056], ["O", 0.9792, 0.3655, 0.0292], ["O", 0.1557, 0.7381, 0.6193], ["O", 0.7521, 0.1426, 0.8719], ["O", 0.2768, 0.2851, 0.5718], ["O", 0.0778, 0.4087, 0.4264], ["O", 0.751, 0.1807, 0.3481], ["B", 0.4071, 0.9838, 0.4874], ["La", 0.8214, 0.3674, 0.8749], ["O", 0.3915, 0.3278, 0.7368], ["O", 0.378, 0.562, 0.9618], ["O", 0.605, 0.7881, 0.2094], ["O", 0.5398, 0.2056, 0.2448], ["La", 0.9411, 0.7328, 0.6923], ["O", 0.1325, 0.0288, 0.7182], ["La", 0.1532, 0.9379, 0.5428], ["B", 0.1541, 0.6175, 0.6074], ["La", 0.9892, 0.4415, 0.2444], ["B", 0.6665, 0.6726, 0.5995], ["O", 0.8266, 0.8792, 0.7582], ["O", 0.8397, 0.5119, 0.7113], ["O", 0.4068, 0.3346, 0.3259], ["O", 0.8507, 0.8326, 0.0883], ["B", 0.3851, 0.3029, 0.6192], ["O", 0.3158, 0.0384, 0.4339], ["O", 0.2084, 0.0649, 0.0596], ["La", 0.9252, 0.0822, 0.7223], ["La", 0.9706, 0.3749, 0.5874], ["O", 0.751, 0.2515, 0.0444]]}, "structure_after_r2scan": {"lattice_angstrom": [[11.433, -0.092, -0.055], [-0.092, 11.561, -0.041], [-0.055, -0.041, 11.739]], "sites_fractional": [["La", 0.6143, 0.3309, 0.4235], ["La", 0.0185, 0.1527, 0.0869], ["O", 0.6568, 0.555, 0.6319], ["B", 0.0826, 0.3957, 0.9879], ["B", 0.7102, 0.1589, 0.9852], ["O", 0.1476, 0.6013, 0.2436], ["La", 0.232, 0.6345, 0.8417], ["B", 0.9156, 0.916, 0.1288], ["O", 0.6531, 0.354, 0.7711], ["O", 0.3935, 0.6756, 0.7262], ["La", 0.3047, 0.4281, 0.0837], ["O", 0.5615, 0.8045, 0.9298], ["La", 0.4179, 0.1196, 0.036], ["B", 0.4194, 0.2321, 0.2737], ["O", 0.434, 0.5488, 0.2101], ["O", 0.4337, 0.9486, 0.148], ["O", 0.8935, 0.6117, 0.207], ["La", 0.7081, 0.917, 0.5784], ["O", 0.0369, 0.9004, 0.1235], ["O", 0.3768, 0.9204, 0.584], ["La", 0.6162, 0.9935, 0.254], ["La", 0.5877, 0.1717, 0.7262], ["La", 0.7292, 0.9123, 0.92], ["O", 0.7742, 0.4071, 0.5453], ["O", 0.5216, 0.9839, 0.4489], ["O", 0.0317, 0.1704, 0.5357], ["O", 0.1008, 0.0354, 0.3436], ["O", 0.9696, 0.0533, 0.9288], ["La", 0.4365, 0.8788, 0.7876], ["O", 0.6773, 0.4942, 0.9629], ["La", 0.3905, 0.7171, 0.5316], ["O", 0.2442, 0.5704, 0.5466], ["B", 0.5054, 0.5519, 0.3062], ["O", 0.6073, 0.9699, 0.7504], ["B", 0.7595, 0.4851, 0.6313], ["La", 0.2639, 0.4876, 0.3708], ["La", 0.1846, 0.2149, 0.3959], ["La", 0.4488, 0.7475, 0.08], ["O", 0.7559, 0.9038, 0.3748], ["La", 0.5293, 0.5045, 0.8202], ["O", 0.297, 0.812, 0.9156], ["O", 0.458, 0.3209, 0.0274], ["La", 0.6254, 0.3988, 0.1208], ["La", 0.2241, 0.2151, 0.7836], ["B", 0.2162, 0.7016, 0.2465], ["La", 0.7501, 0.7102, 0.3035], ["O", 0.9537, 0.921, 0.5639], ["O", 0.46, 0.568, 0.4123], ["O", 0.636, 0.0755, 0.0304], ["O", 0.7823, 0.6923, 0.5372], ["O", 0.0453, 0.7384, 0.8755], ["O", 0.6213, 0.524, 0.2988], ["O", 0.9337, 0.2282, 0.2735], ["O", 0.8714, 0.0143, 0.1746], ["O", 0.2662, 0.7464, 0.3437], ["O", 0.3298, 0.1654, 0.2301], ["O", 0.4864, 0.2834, 0.5714], ["La", 0.1303, 0.9295, 0.9163], ["B", 0.8171, 0.252, 0.2934], ["O", 0.1702, 0.3537, 0.2224], ["O", 0.1647, 0.3144, 0.957], ["La", 0.9078, 0.0493, 0.3991], ["O", 0.5886, 0.7411, 0.5811], ["O", 0.1159, 0.5111, 0.9897], ["O", 0.0848, 0.5593, 0.6732], ["O", 0.387, 0.1006, 0.8348], ["La", 0.0155, 0.6935, 0.0773], ["La", 0.2454, 0.9561, 0.2284], ["O", 0.7773, 0.3606, 0.2726], ["O", 0.9889, 0.278, 0.7656], ["O", 0.2298, 0.7561, 0.1428], ["O", 0.7527, 0.1128, 0.6109], ["O", 0.977, 0.3613, 0.0326], ["O", 0.152, 0.7428, 0.6106], ["O", 0.747, 0.1459, 0.8729], ["O", 0.274, 0.2768, 0.5846], ["O", 0.0779, 0.4091, 0.4265], ["O", 0.7459, 0.175, 0.3498], ["B", 0.4096, 0.9846, 0.4861], ["La", 0.8198, 0.3685, 0.8753], ["O", 0.3879, 0.3553, 0.7359], ["O", 0.3825, 0.5656, 0.9579], ["O", 0.6025, 0.7881, 0.2122], ["O", 0.5347, 0.2129, 0.2468], ["La", 0.9416, 0.7266, 0.6901], ["O", 0.1394, 0.0283, 0.7351], ["La", 0.1524, 0.9516, 0.553], ["B", 0.1581, 0.6223, 0.6054], ["La", 0.9856, 0.437, 0.2472], ["B", 0.6756, 0.663, 0.5811], ["O", 0.8295, 0.8695, 0.7575], ["O", 0.8462, 0.5106, 0.7092], ["O", 0.3967, 0.325, 0.3448], ["O", 0.8466, 0.8276, 0.0833], ["B", 0.3835, 0.3107, 0.6255], ["O", 0.3157, 0.0336, 0.4314], ["O", 0.2071, 0.0634, 0.0496], ["La", 0.9243, 0.0861, 0.7262], ["La", 0.9853, 0.3727, 0.5941], ["O", 0.7485, 0.2543, 0.0442]]}, "run_times": ["r²SCAN and HSE06 on the channel's crystal in our DFT code (8 atoms): 46 s on 16 vCPUs (Intel Xeon).", "melt, quench and vibrations of the glass with PET-MAD, 6 runs (100 atoms): 1,218 to 2,133 s each on 4 vCPUs (AMD EPYC, Intel Xeon).", "r²SCAN relaxation of the glass in our DFT code, 6 runs (100 atoms): 133 to 934 s each on 16 vCPUs (AMD EPYC, Intel Xeon).", "levels of the glass in our DFT code, once with HSE06 and twice with dielectric-dependent PBE0, 6 runs (100 atoms): 219 to 405 s each on 16 vCPUs (AMD EPYC, Intel Xeon).", "melt and quench of the insulator on the channel with PET-MAD, 10 runs (225 atoms): 486 to 1,730 s each on 16 vCPUs (AMD EPYC, Intel Xeon).", "r²SCAN relaxation of the stack in our DFT code, 10 runs (225 atoms): 354 to 551 s each on 16 vCPUs (AMD EPYC)."]}